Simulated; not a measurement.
{"formula": "CuMn5Cl12", "space_group": "C2/m", "property": "orbital make-up of the electronic states", "method": {"name": "r²SCAN+U+rVV10 (U = 1.7 eV on Mn), with Löwdin's projections of the states", "program": "our DFT code", "known_error": "In our tests on eleven compounds of Cr to Ni, VASP's U, which acts on other orbitals than our DFT code's, gave the d states 1 to 9 points more of the valence edge, in one made the lowest empty state another band's, and moved the d states' centre up by up to 0.4 eV and the anion's p down by up to 0.6 in the five where those were compared, while another choice of orbitals often changes a share by 10 to 60% of itself."}, "notes": ["Our DFT code projects the states on free atoms' orbitals, made orthogonal by Löwdin's method, and our own script averages over energy, so counts and shares are approximate.", "A shell's centre is the mean energy of the middle 80% of its filled states, over all its element's atoms, and its marks are the means around their 10% and 90% points. Its count includes its share of the bonds, so a formally empty shell has one too.", "Energies are from the valence-band top, and states are counted down to −12 eV, or −17 for Cl 3p. A shell may have gaps between its marks, so its centre is a mean and needn't be a level. Weight in a distant band can pull a mark far out, and the centre too.", "The U lowers the filled states of the shell that it acts on and raises the empty ones, so these figures depend on its size.", "The shares of the highest filled and the lowest empty state are means over any states that are degenerate with them. Those within 0.3 eV can differ, since a flatter band nearby can outweigh that state.", "The rest of the states lies in shells that aren't named, such as most elements' outer s, or in no orbital, as between the atoms. Most metals' empty p shells aren't projected on, so their neighbours' counts and shares take in part of that weight.", "The remaining notes are on the crystal's structure and ground state.", "r²SCAN binds monovalent Cu in halides too weakly against divalent Cu and the metal, by 0.3 to 0.5 eV for each Cu atom in our tests against measurement. So it makes the real CuCl, CuBr and CuI unstable, and halides with less Cu too stable.", "r²SCAN+U+rVV10 can choose the wrong magnetic order, or give one to a crystal that really has none."], "caution": "The crystal's structure or ground state is in some doubt; see the notes after the results.", "structure": {"cell": {"a": 6.422, "b": 10.849, "c": 11.771, "beta": 80.51}, "sites": [["Cu", "2a", 0, 0, 0], ["Mn", "2d", 0, 0.5, 0.5], ["Mn", "4g", 0, 0.3384, 0], ["Mn", "4h", 0, 0.1667, 0.5], ["Cl", "4i", 0.2043, 0, 0.3798], ["Cl", "4i", 0.389, 0, 0.8734], ["Cl", "8j", 0.117, 0.1557, 0.1126], ["Cl", "8j", 0.2043, 0.3328, 0.3787]], "relaxed_in": "r²SCAN+U+rVV10 (U = 1.7 eV on Mn)", "starting_structure": "a calculated one from the Alexandria database"}, "values": {"filled_shells": {"Cu 3d": {"electrons_per_atom": 9.4, "centre_eV": -2.29, "lower_mark_eV": -4.2, "upper_mark_eV": -0.8}, "Mn 3d": {"electrons_per_atom": 5.2, "centre_eV": -2.88, "lower_mark_eV": -4.3, "upper_mark_eV": -0.7}, "Cl 3p": {"electrons_per_atom": 5.6, "centre_eV": -2.7, "lower_mark_eV": -4.4, "upper_mark_eV": -0.8}}, "shares_within_0.3_eV_of_the_valence_band_top_percent": {"Cl 3p": 63, "Mn 3d": 28, "Cu 3d": 8, "the rest": 1}, "shares_within_0.3_eV_of_the_conduction_band_bottom_percent": {"Cu 3d": 54, "Cl 3p": 43, "Mn 3d": 1, "the rest": 2}, "shares_of_the_highest_filled_state_percent": {"Cl 3p": 64, "Mn 3d": 24, "Cu 3d": 12, "the rest": 1}, "shares_of_the_lowest_empty_state_percent": {"Cu 3d": 56, "Cl 3p": 42, "Mn 3d": 1, "the rest": 2}, "other_spins_edge_below_the_valence_band_top_eV": 0.53, "other_spins_edge_above_the_conduction_band_bottom_eV": 3.08, "top_and_bottom_have_opposite_spins": false}, "ground_state": {"method": "r²SCAN+U+rVV10", "program": "our DFT code", "energy_above_hull_meV_per_atom": 14, "magnetic_order": "ferrimagnetic", "kind_of_order_is_decided_in_this_method": false}, "notes_on_the_results": {"notes": ["The remaining notes are on the crystal's structure and ground state.", "The magnetic order is undecided, since the lowest states are too close to rank with confidence.", "The gap depends on the order: in r²SCAN+U+rVV10 and on the same k-points, another state, with opposed spins and no net moment, has a gap that is 0.06 eV wider.", "The crystal has moments on Cu, which has no U, and in our tests on such compounds the gap in r²SCAN+U+rVV10 was typically a third of HSE06's."]}, "run_times": {"this_property": ["Our DFT code, r²SCAN+U+rVV10 single point with density of states (18 atoms, 108 k-points, 500-point k-mesh for the density of states, spin-polarised): 78 s on 16 vCPUs (AMD EPYC)."]}}